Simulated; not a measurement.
{"formula": "Cu2(SO4)3", "space_group": "R-3", "property": "electric field gradients and quadrupole couplings", "method": {"name": "r²SCAN", "program": "dft", "known_error": "In our tests on 74 crystals, none a known magnet or with a U, 83 quadrupole couplings lay typically 10% from the measured ones, but small ones can be far off, and in four salts with nearly degenerate d orbitals Fe's Mössbauer splittings were mostly 1.6 to 3 times too large."}, "notes": ["The gradients are for atoms at rest. Vzz is the tensor's principal value of largest size. A coupling is the size of eQVzz/h, for the isotope's tabulated quadrupole moment Q (Stone, IAEA, INDC(NDS)-0833, 2021). A site's number counts its element's sites in the structure's order.", "The gradients are those of the magnetic state, whose order, uneven filling of the orbitals or slight distortion can give a site a gradient or an asymmetry that the structure's symmetry forbids. Where it makes a site's atoms differ, the largest is given. An NQR line leaves out the hyperfine field of that order, which would split it.", "The remaining notes are on the crystal's structure and ground state.", "r²SCAN can choose the wrong magnetic order, or give one to a crystal that really has none."], "caution": "The crystal's structure or ground state is in some doubt; see the notes after the results.", "values": {"sites": {"Cu1": {"Vzz_1e21_V_per_m2": 1.05, "asymmetry": 0.0, "Vzz_axis": "along c", "isotope": "63Cu", "quadrupole_coupling_size_MHz": 5.58, "highest_NQR_line_MHz": 2.79}, "Cu2": {"Vzz_1e21_V_per_m2": -0.26, "asymmetry": 0.0, "Vzz_axis": "along c", "isotope": "63Cu", "quadrupole_coupling_size_MHz": 1.38, "highest_NQR_line_MHz": 0.688}, "S": {"Vzz_1e21_V_per_m2": 0.97, "asymmetry": 0.44, "isotope": "33S", "quadrupole_coupling_size_MHz": 1.63, "highest_NQR_line_MHz": 0.839}, "O1": {"Vzz_1e21_V_per_m2": 14.4, "asymmetry": 0.25, "isotope": "17O", "quadrupole_coupling_size_MHz": 8.92, "highest_NQR_line_MHz": 2.64}, "O2": {"Vzz_1e21_V_per_m2": 13.0, "asymmetry": 0.55, "isotope": "17O", "quadrupole_coupling_size_MHz": 8.03, "highest_NQR_line_MHz": 2.29}, "O3": {"Vzz_1e21_V_per_m2": 13.8, "asymmetry": 0.36, "isotope": "17O", "quadrupole_coupling_size_MHz": 8.56, "highest_NQR_line_MHz": 2.51}, "O4": {"Vzz_1e21_V_per_m2": 13.6, "asymmetry": 0.56, "isotope": "17O", "quadrupole_coupling_size_MHz": 8.42, "highest_NQR_line_MHz": 2.39}}}, "structure": {"cell": {"a": 8.036, "c": 22.138}, "sites": [["Cu", "6c", 0, 0, 0.1449], ["Cu", "6c", 0, 0, 0.3448], ["S", "18f", 0, 0.2918, 0.2504], ["O", "18f", 0.0115, 0.2149, 0.1912], ["O", "18f", 0.0499, 0.8361, 0.0884], ["O", "18f", 0.0933, 0.8628, 0.3985], ["O", "18f", 0.0959, 0.8632, 0.7038]], "relaxed_in": "r²SCAN", "starting_structure": "a calculated one from the Materials Project"}, "ground_state": {"method": "r²SCAN", "program": "dft", "energy_above_hull_meV_per_atom": 38, "magnetic_order": "ferromagnetic"}, "notes_on_the_results": {"notes": ["By Löwdin's projections, Cu1's d orbitals hold 8.97 electrons, and dxy + dx²−y² − (dxz + dyz)/2 − dz² is +0.03, with z along the axis of Vzz; Cu2's d orbitals hold 8.97 electrons, and dxy + dx²−y² − (dxz + dyz)/2 − dz² is 0.00, with z along the axis of Vzz. These counts move charge from anions to cations, so they compare only between sites with like neighbours, and to about 0.03 electron. A positive imbalance makes Vzz more positive, but uneven p orbitals, which aren't counted, often outweigh it.", "The remaining notes are on the crystal's structure and ground state.", "Learned potentials relaxed some other structures of this formula and put them higher, and DFT didn't calculate them, so one may still be lower.", "Without a U, the gap in r²SCAN of a compound with moments on an open d shell can be several times too narrow."]}, "run_times": {"this_property": ["r²SCAN single point with electric field gradients (34 atoms, 128 k-points, spin-polarised): 37 s on 16 vCPUs (AMD EPYC).", "r²SCAN single point (34 atoms, 128 k-points, spin-polarised): 45 s on 16 vCPUs (AMD EPYC).", "Together these used 22 vCPU-minutes."]}}